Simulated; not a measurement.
{"conductor": "Os2Al3 (Os2Al3 type)", "space_group": "I4/mmm (139)", "shape": "a free-standing (001) film with both faces ending in Al that, as cut, lies 1.26 Å above the next layer, of Os", "atoms_in_the_bare_cut's_repeat": "Al9Os6", "nominal_thickness_nm_at_r²SCAN's_lattice": 2.12, "series": ["The (001) films of Os2Al3 (Os2Al3 type) with both faces ending in Al that, as cut, lies 1.26 Å above the next layer, of Os"], "about": "The ballistic conductance counts the channels that are open along the current, with the atoms at rest. It's the most that this perfect periodic structure could pass, with ideal contacts, and isn't a resistivity: a real line conducts far less once it's longer than a mean free path, and roughness can scatter its surface's states most.", "method": "Plane-wave PAW DFT in VASP, in r²SCAN, PBEsol, RPBE and PBEsol+SOC, at 450 eV, with the datasets Al and Os, about 15 Å of vacuum and no dipole correction. The structure is r²SCAN's, and in PBEsol and RPBE it's scaled evenly to that method's own bulk volume, without being relaxed again. PBEsol+SOC adds spin–orbit coupling to PBEsol's converged potential, without further self-consistency. The self-consistent run, which gives the work function, has a Gaussian smearing of 0.06 eV, and k-points that span 60 Å or more. In its fixed potential we took the bands and their slopes at 1185 k-points in r²SCAN, on a mesh that is 4 times as fine near the Fermi level. Our own script then continued each level linearly across its cell of that mesh, found the chemical potential at 300 K, and averaged the number of open channels over the electrons' energies. The bulk's values are calculated likewise, along the same direction. The nominal thickness is that of a layer that holds the conductor's atoms at the bulk's mean volume for an atom. The excess energy is at 0 K, over as much of the bulk crystal as its atoms make. 1 fΩ m² is 10⁻¹⁵ Ω m², and one quantum is 77.5 µS.", "structure_found_by": "It's a flat cut through the crystal. It keeps r²SCAN's bulk lattice along its plane, in the shortest repeat. PBEsol relaxed all its atoms, both as cut and from a shaken start with no symmetry. The shaken one ended no lower, to within 6 meV, so r²SCAN then relaxed the other. Longer repeats and other packings weren't searched, so it needn't be the lowest form, and a real film might reconstruct or break up. r²SCAN's relaxation has 0.1 eV of smearing, and k-points that span 40 Å or more. With those it also tried a start with parallel moments and one with mixed signs. No moment of 0.1 μB stayed that lowers the cell by 3 meV, so the final runs start with no spin.", "tests": "Our sums gave free electrons' exact conductance within 1% in one, two and three dimensions, but they can miscount at a node or a small gap, usually upwards, unless the mesh there is very fine. Several metals' bulk conductances are within about 1% of those that a second code, our DFT code, gave by another method, and CoSi's and CuAl2's within 3%. A finer mesh moved most tested bulks' by at most about 1%. In seven films, of Cu, Ru, Mo, NiAl, MoP, CoSi and NbAs, a cutoff of 600 eV, 5 Å more vacuum, denser k-points or a finer mesh for the bands moved r²SCAN's conductance by at most 1.1%, its excess energy by 0.4% and its work function by 0.03 eV (0.7%). ", "lab_check": "The conductance hasn't been checked against measurements. The work functions missed our check, on 24 clean faces of ten elements, in films of 1.5 nm or more, against Derry, Kern and Worth's recommended values (as arXiv:1902.07811 quotes them). On average r²SCAN's were 0.28 eV (5.9%) off, PBEsol's 0.20 eV (4.2%) and RPBE's 0.41 eV (8.7%), mostly too low, where our mark was 5%. Their changes between faces were 38 to 43% off, against a mark of 35%, though about 89% had the right sign.", "results": {"r²SCAN": {"ballistic_conductance_along": {"[010]": {"in_quanta_of_2e2_over_h_per_nm_of_width": 14.1, "per_area_of_the_cross_section_per_fOhm_m2": 0.515, "the_bulk's_per_fOhm_m2": 0.534, "over_the_bulk's": 0.963, "quanta_with_the_chemical_potential_shifted_by_eV": {"-0.2": 18.3, "-0.1": 15.8, "+0.1": 12.8, "+0.2": 11.9}, "conductivity_over_the_bulk's_if_all_states_had_one_lifetime": 1.03}, "[110]": {"in_quanta_of_2e2_over_h_per_nm_of_width": 14.2, "per_area_of_the_cross_section_per_fOhm_m2": 0.518, "the_bulk's_per_fOhm_m2": 0.558, "over_the_bulk's": 0.928, "quanta_with_the_chemical_potential_shifted_by_eV": {"-0.2": 18.7, "-0.1": 16.0, "+0.1": 12.8, "+0.2": 11.6}, "conductivity_over_the_bulk's_if_all_states_had_one_lifetime": 1.03}}, "density_of_states_at_the_chemical_potential_per_eV_and_atom_of_the_conductor": 0.248, "the_bulk's_density_of_states": 0.296, "work_function_eV": 3.23, "excess_energy_eV_per_atom": 0.126, "excess_energy_per_nominal_surface_J_m2": 1.57}, "PBEsol": {"lengths_scaled_by": 0.9995, "ballistic_conductance_along": {"[010]": {"in_quanta_of_2e2_over_h_per_nm_of_width": 14.6, "per_area_of_the_cross_section_per_fOhm_m2": 0.533, "the_bulk's_per_fOhm_m2": 0.558, "over_the_bulk's": 0.956, "quanta_with_the_chemical_potential_shifted_by_eV": {"-0.2": 20.1, "-0.1": 16.4, "+0.1": 13.0, "+0.2": 11.8}, "conductivity_over_the_bulk's_if_all_states_had_one_lifetime": 1.04}, "[110]": {"in_quanta_of_2e2_over_h_per_nm_of_width": 14.7, "per_area_of_the_cross_section_per_fOhm_m2": 0.538, "the_bulk's_per_fOhm_m2": 0.579, "over_the_bulk's": 0.928, "quanta_with_the_chemical_potential_shifted_by_eV": {"-0.2": 20.7, "-0.1": 16.7, "+0.1": 13.0, "+0.2": 11.6}, "conductivity_over_the_bulk's_if_all_states_had_one_lifetime": 1.04}}, "density_of_states_at_the_chemical_potential_per_eV_and_atom_of_the_conductor": 0.275, "the_bulk's_density_of_states": 0.339, "work_function_eV": 3.29, "excess_energy_eV_per_atom": 0.132, "excess_energy_per_nominal_surface_J_m2": 1.64}, "RPBE": {"lengths_scaled_by": 1.0121, "ballistic_conductance_along": {"[010]": {"in_quanta_of_2e2_over_h_per_nm_of_width": 14.3, "per_area_of_the_cross_section_per_fOhm_m2": 0.514, "the_bulk's_per_fOhm_m2": 0.537, "over_the_bulk's": 0.957, "quanta_with_the_chemical_potential_shifted_by_eV": {"-0.2": 19.6, "-0.1": 16.2, "+0.1": 12.7, "+0.2": 11.6}, "conductivity_over_the_bulk's_if_all_states_had_one_lifetime": 1.04}, "[110]": {"in_quanta_of_2e2_over_h_per_nm_of_width": 14.3, "per_area_of_the_cross_section_per_fOhm_m2": 0.516, "the_bulk's_per_fOhm_m2": 0.557, "over_the_bulk's": 0.927, "quanta_with_the_chemical_potential_shifted_by_eV": {"-0.2": 20.1, "-0.1": 16.4, "+0.1": 12.6, "+0.2": 11.3}, "conductivity_over_the_bulk's_if_all_states_had_one_lifetime": 1.04}}, "density_of_states_at_the_chemical_potential_per_eV_and_atom_of_the_conductor": 0.284, "the_bulk's_density_of_states": 0.349, "work_function_eV": 3.17, "excess_energy_eV_per_atom": 0.113, "excess_energy_per_nominal_surface_J_m2": 1.37}, "PBEsol+SOC": {"lengths_scaled_by": 0.9995, "ballistic_conductance_along": {"[010]": {"in_quanta_of_2e2_over_h_per_nm_of_width": 14.7, "per_area_of_the_cross_section_per_fOhm_m2": 0.538, "the_bulk's_per_fOhm_m2": 0.565, "over_the_bulk's": 0.951, "quanta_with_the_chemical_potential_shifted_by_eV": {"-0.2": 21.5, "-0.1": 17.5, "+0.1": 12.9, "+0.2": 11.2}, "conductivity_over_the_bulk's_if_all_states_had_one_lifetime": 1.13}, "[110]": {"in_quanta_of_2e2_over_h_per_nm_of_width": 14.1, "per_area_of_the_cross_section_per_fOhm_m2": 0.514, "the_bulk's_per_fOhm_m2": 0.554, "over_the_bulk's": 0.928, "quanta_with_the_chemical_potential_shifted_by_eV": {"-0.2": 21.3, "-0.1": 17.0, "+0.1": 12.1, "+0.2": 10.3}, "conductivity_over_the_bulk's_if_all_states_had_one_lifetime": 1.13}}, "density_of_states_at_the_chemical_potential_per_eV_and_atom_of_the_conductor": 0.301, "the_bulk's_density_of_states": 0.395}}, "agreement_on_the_conductance_per_area": {"[010]": {"range_across_methods_as_percent_of_their_mean": 5, "it_is": "below the bulk's in every method"}, "[110]": {"range_across_methods_as_percent_of_their_mean": 4, "it_is": "below the bulk's in every method"}}, "inside_the_film": {"about": "In r²SCAN. The shares of the conductance along [010] weigh each state by its projections on the atoms' spheres, which favour d orbitals.", "layers": 15, "spacings_of_the_top_layers_in_the_bulk_and_here_A": [[1.262, 1.161], [1.513, 1.558], [1.513, 1.488]], "percent_of_the_conductance_by_layer_from_the_top": [["Al", 1.0], ["Os", 15.7], ["Al", 0.5], ["Os", 12.6], ["Al", 1.5], ["Al", 1.0], ["Os", 17.4], ["Al", 0.7], ["Os", 17.4], ["Al", 1.0], ["Al", 1.5], ["Os", 12.6], ["Al", 0.5], ["Os", 15.7], ["Al", 1.0]]}, "structure_in_r²SCAN": {"repeat_A": [[3.1062, 0.0, 0.0], [0.0, 3.1062, 0.0]], "currents'_directions": {"[010]": [1.0, 0.0, 0.0], "[110]": [0.707, -0.707, 0.0]}, "atoms_A": [["Al", 0.0, 0.0, 7.586], ["Os", 1.553, 1.553, 8.747], ["Al", 0.0, 0.0, 10.305], ["Os", 1.553, 1.553, 11.793], ["Al", 0.0, 0.0, 13.058], ["Al", 1.553, 1.553, 14.575], ["Os", 0.0, 0.0, 15.836], ["Al", 1.553, 1.553, 17.35], ["Os", 0.0, 0.0, 18.864], ["Al", 1.553, 1.553, 20.125], ["Al", 0.0, 0.0, 21.642], ["Os", 1.553, 1.553, 22.907], ["Al", 0.0, 0.0, 24.395], ["Os", 1.553, 1.553, 25.953], ["Al", 0.0, 0.0, 27.114]]}, "run_times": ["r²SCAN relaxation of a bulk crystal, in VASP, 2 runs (5 atoms): 570 to 587 s each on 16 vCPUs (AMD EPYC, Intel Xeon).", "r²SCAN bands of a bulk crystal, in VASP (5 atoms): 2,963 s on 32 vCPUs (AMD EPYC).", "PBEsol relaxation of a bulk crystal, in VASP, 2 runs (5 atoms): 87 to 147 s each on 16 vCPUs (AMD EPYC).", "PBEsol bands of a bulk crystal, in VASP (5 atoms): 611 s on 32 vCPUs (AMD EPYC).", "RPBE relaxation of a bulk crystal, in VASP, 2 runs (5 atoms): 107 to 230 s each on 16 vCPUs (AMD EPYC).", "RPBE bands of a bulk crystal, in VASP (5 atoms): 566 s on 32 vCPUs (AMD EPYC).", "PBEsol bands with spin–orbit coupling of a bulk crystal, in VASP (5 atoms): 3,142 s on 32 vCPUs (Intel Xeon).", "PBEsol relaxation of a film, in VASP, 2 runs (15 atoms): 256 to 742 s each on 16 vCPUs (AMD EPYC).", "r²SCAN relaxation of a film, in VASP (15 atoms): 387 s on 16 vCPUs (AMD EPYC).", "r²SCAN single point of a film, in VASP, 2 runs (15 atoms): 608 to 620 s each on 16 vCPUs (AMD EPYC).", "r²SCAN bands of a film, in VASP (15 atoms): 6,365 s on 16 vCPUs (AMD EPYC).", "r²SCAN single point of a bulk crystal, in VASP (5 atoms): 436 s on 16 vCPUs (Intel Xeon).", "PBEsol bands of a film, in VASP (15 atoms): 3,471 s on 16 vCPUs (AMD EPYC).", "PBEsol single point of a bulk crystal, in VASP (5 atoms): 243 s on 16 vCPUs (AMD EPYC).", "RPBE bands of a film, in VASP (15 atoms): 3,185 s on 16 vCPUs (AMD EPYC).", "RPBE single point of a bulk crystal, in VASP (5 atoms): 211 s on 16 vCPUs (Intel Xeon).", "PBEsol bands with spin–orbit coupling of a film, in VASP (15 atoms): 9,416 s on 16 vCPUs (Intel Xeon)."]}